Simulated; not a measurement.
{"film": "amorphous In–Ga–Zn oxide (In:Ga:Zn = 1:3:6)", "defect": "an oxygen vacancy", "method": "Plane-wave PAW DFT in VASP 6.6.1, with the potentials In_d, Ga_d_GW, Zn, O and H, at 450 eV, in a periodic amorphous cell of about 72 metal atoms, made self-consistent at the one k-point (¼, ¼, ¼). Each run begins with a rough one in PBEsol, which in a charged cell gives a BRMIX warning, as it starts from neutral atoms. Every run is a single point at a structure that r²SCAN relaxed in our DFT code, in a cell that a learned potential had quenched. A defect's structure is a minimum from a search about one site. It needn't be the lowest there, nor its charge the stable one. The cell has one defect for about 100 O, and a uniform background cancels any charge. Its O are matched to the perfect film's by the least movement, which also names any vacant site, and a distance from the defect is from the nearest of that site and its H. The O K edge is the absorption of X-rays by one O's 1s electron, in the dipole approximation, as the mean of three polarisations. The cell is made self-consistent, without spin, with a whole 1s electron or half of one taken from that O and from the cell, in the meta-GGA r²SCAN or LAK. With that density held, the empty levels are found at four special k-points. A line's energy is its level, plus the cost in total energy of the whole hole in the same functional, plus one constant for each method, which puts crystalline ZnO's highest peak at 537.6 eV, the median of seven published spectra, which span 1.1 eV. Lines are Gaussians, 1 eV wide at half height, and there are no vibrations or excitations of a second electron. Everything is for 528 to 548 eV. The edge is where the cross-section first reaches 0.25 Mb, the mean energy is weighted by it, and a peak is a maximum that stands out by 3% of the highest. An initial-state shift is the depth of r²SCAN's 1s level with no hole, less the mean in the perfect cell. For that, the levels of the half of the atoms that lie furthest from the defect are aligned with the perfect cell's. The O is the hydroxyl's, or at a vacancy the one within 4 Å whose level the vacancy changes most, up or down. It's compared with the O at the same site of the perfect film. A film's spectrum would be the mean over all its O. The initial-state shifts aren't corrected for the charged defect's periodic images or background. In, Ga and Zn count as bonded to O within 2.65, 2.35 and 2.5 Å, and to H within 2.45, 2.2 and 2.25, and H to O within 1.3.", "film's_making": "The film is modelled by 8 cubic, periodic and stoichiometric cells of 154 atoms, with no surface and no hydrogen of their own. A learned potential cooled each from a melt, at 10 K/ps from 1,900 to 700 K, at no pressure. r²SCAN relaxed the cells to zero pressure, though a cube keeps a shear stress of about 1 GPa, and aged them: it put a vacancy (neutral, and +2) or a proton at each O, or a hydride beside each metal atom, relaxed, undid that and relaxed again, and kept any form that was over 0.04 eV lower with no O–O or metal–metal bond. A wider search can still find lower ones. A sputtered or ALD film isn't made so, and its structure may differ.", "known_errors": "At three sites in r²SCAN with a whole hole, a 3×3×3 mesh in place of the four k-points changed the cross-section by 1% on average, and moved the edge and peaks by at most 0.1 eV, though a faint peak can come or go. No larger cell was tried, and no second code has repeated a spectrum.", "lab_check": "Six measured peaks of crystalline β-Ga₂O₃, In₂O₃ and Mg(OH)₂ were compared with our nearest ones. On the scale that we had fixed beforehand, from the highest peaks of ZnO and MgO, r²SCAN's with a whole hole were 1.0 eV off on average, or 30% of the peaks' spacing, which misses our bar of 15%. That matched different peaks of MgO, so after seeing the spectra we set the scale here on ZnO alone. On it the miss is 0.5 eV (15%) with a whole hole in either functional, which is no fresh test. Half a hole does as well on the oxides, but gives no separate first peak in the hydroxide. The heights weren't checked, and we found no measured spectrum of a film like these or of a defect.", "series": "O K edges: oxygen vacancies in amorphous In–Ga–Zn oxide (In:Ga:Zn = 1:3:6)", "cell": {"name": "cell 8, site 132", "atoms_with_no_defect": "In7 Ga21 Zn42 O84", "side_Å": 12.48, "film's_density_g/cm³": 5.44}, "charge": "+2", "metals_about_the_vacant_site_in_the_perfect_film": "GaZn3", "atoms_within_4_Å_of_the_defect_or_described_below,_by_their_numbers_in_this_cell,_xyz_in_Å": "the vacant site: 0.00 0.00 0.00; Zn 29: 0.45 1.94 -0.39; Zn 39: -2.37 -0.28 0.63; O 139: 2.46 -0.35 0.10; O 97: -1.64 -1.93 -0.21; O 135: -0.07 2.21 1.52; Zn 36: -0.97 -1.59 -2.04; Zn 48: 2.13 -0.70 -1.73; O 115: -0.97 2.08 -1.74; O 99: 1.59 1.15 -2.14; Ga 14: 2.14 -1.15 1.69; O 136: 0.59 -2.01 2.09; O 124: -2.01 -0.10 2.41; O 127: 0.91 -1.98 -2.52; O 117: -1.15 -0.13 -3.28; O 83: -3.38 0.34 -0.84; In 2: -0.46 -3.36 0.90; Ga 15: 0.98 1.67 2.93; Zn 32: -2.49 1.07 -2.40; O 107: 2.10 0.19 2.95; O 75: 2.16 3.00 -0.23; Zn 63: 0.12 1.48 -3.42", "about_this_form": ["The film doesn't go back once this defect is undone, so its changes include a lasting rearrangement."], "O": "atom 97", "is": "the most changed O within 4 Å", "neighbours_(and_how_many_O_each_metal_has)": "Ga at 1.93 Å (4 O), Zn at 1.97 Å (4 O), Zn at 1.99 Å (3 O), In at 2.16 Å (5 O)", "from_the_defect_Å": 2.54, "in_the_perfect_film": "Ga at 1.87 Å (4 O), Zn at 2.01 Å (4 O), Zn at 2.06 Å (4 O), In at 2.15 Å (5 O)", "moved_from_there_Å": 0.25, "initial-state_shift_in_r²SCAN_eV": 1.2, "of_which_the_change_from_the_perfect_film_eV": 0.52, "absorption_in_the_perfect_film": {"cross-section_in_Mb_at_every_0.5_eV_from_528_eV": {"r²SCAN, whole hole": "0.00 0.00 0.00 0.00 0.00 0.00 0.00 0.02 0.07 0.18 0.41 0.79 1.12 1.27 1.25 1.14 0.97 0.80 0.72 0.66 0.63 0.63 0.66 0.68 0.57 0.45 0.40 0.43 0.45 0.42 0.36 0.34 0.36 0.41 0.43 0.44 0.43 0.40 0.40 0.39 0.37", "r²SCAN, half a hole": "0.00 0.00 0.00 0.00 0.00 0.00 0.01 0.05 0.11 0.22 0.38 0.62 0.88 1.10 1.35 1.38 1.18 1.03 0.92 0.81 0.76 0.77 0.87 0.88 0.72 0.56 0.55 0.58 0.57 0.50 0.44 0.43 0.46 0.47 0.50 0.50 0.48 0.48 0.47 0.45 0.44", "LAK, whole hole": "0.00 0.00 0.00 0.00 0.00 0.00 0.00 0.02 0.08 0.21 0.46 0.83 1.14 1.25 1.21 1.08 0.91 0.75 0.67 0.62 0.60 0.60 0.64 0.66 0.56 0.43 0.39 0.41 0.44 0.41 0.35 0.32 0.35 0.40 0.43 0.43 0.42 0.40 0.39 0.38 0.36"}, "peaks_in_eV_(and_Mb)": {"r²SCAN, whole hole": "534.6 (1.28), 539.3 (0.68), 541.9 (0.45), 545.4 (0.44)", "r²SCAN, half a hole": "535.3 (1.41), 539.3 (0.90), 545.3 (0.50)", "LAK, whole hole": "534.5 (1.26), 539.4 (0.66), 542.0 (0.44), 545.3 (0.43)"}, "edge_eV": {"r²SCAN, whole hole": 532.68, "r²SCAN, half a hole": 532.63, "LAK, whole hole": 532.61}, "mean_energy_eV": {"r²SCAN, whole hole": 538.78, "r²SCAN, half a hole": 539.06, "LAK, whole hole": 538.74}}, "absorption_with_the_defect": {"cross-section_in_Mb_at_every_0.5_eV_from_528_eV": {"r²SCAN, whole hole": "0.00 0.00 0.00 0.00 0.00 0.00 0.00 0.00 0.03 0.14 0.45 0.97 1.39 1.39 1.18 1.01 0.89 0.73 0.63 0.65 0.69 0.68 0.64 0.59 0.57 0.54 0.48 0.42 0.36 0.35 0.34 0.34 0.37 0.43 0.42 0.39 0.36 0.32 0.34 0.38 0.40", "r²SCAN, half a hole": "0.00 0.00 0.00 0.00 0.00 0.00 0.00 0.02 0.08 0.20 0.41 0.74 1.08 1.27 1.37 1.36 1.14 0.89 0.82 0.82 0.81 0.80 0.79 0.81 0.81 0.72 0.60 0.50 0.46 0.43 0.41 0.44 0.49 0.49 0.46 0.44 0.39 0.38 0.41 0.44 0.45", "LAK, whole hole": "0.00 0.00 0.00 0.00 0.00 0.00 0.00 0.01 0.04 0.20 0.57 1.06 1.33 1.27 1.12 0.98 0.85 0.70 0.60 0.62 0.65 0.64 0.61 0.57 0.55 0.52 0.47 0.41 0.35 0.33 0.32 0.32 0.35 0.42 0.42 0.38 0.34 0.32 0.34 0.38 0.40"}, "peaks_in_eV_(and_Mb)": {"r²SCAN, whole hole": "534.2 (1.44), 538.1 (0.69), 544.7 (0.44)", "r²SCAN, half a hole": "535.2 (1.39), 544.2 (0.50)", "LAK, whole hole": "534.1 (1.33), 537.9 (0.65), 544.7 (0.43)"}, "edge_eV": {"r²SCAN, whole hole": 532.72, "r²SCAN, half a hole": 532.63, "LAK, whole hole": 532.59}, "mean_energy_eV": {"r²SCAN, whole hole": 538.61, "r²SCAN, half a hole": 538.87, "LAK, whole hole": 538.54}}, "change_from_the_perfect_film_eV": {"edge": {"r²SCAN, whole hole": 0.04, "r²SCAN, half a hole": 0.0, "LAK, whole hole": -0.02}, "mean energy": {"r²SCAN, whole hole": -0.18, "r²SCAN, half a hole": -0.19, "LAK, whole hole": -0.2}}, "run_times": ["r²SCAN ground state, with core levels and field gradients, in VASP, 2 runs (153 to 154 atoms): 494 to 616 s each on 16 vCPUs (AMD EPYC).", "r²SCAN single point with a core hole, and its absorption at that density, in VASP, 2 runs (153 to 154 atoms): 1,250 to 1,509 s each on 16 vCPUs (AMD EPYC, Intel Xeon).", "r²SCAN single point with half a core hole, and its absorption at that density, in VASP, 2 runs (153 to 154 atoms): 1,099 to 1,609 s each on 16 vCPUs (AMD EPYC).", "LAK single point with a core hole, and its absorption at that density, in VASP, 2 runs (153 to 154 atoms): 1,265 to 1,380 s each on 16 vCPUs (AMD EPYC, Intel Xeon).", "LAK ground state, with core levels and field gradients, in VASP, 2 runs (153 to 154 atoms): 692 to 811 s each on 16 vCPUs (AMD EPYC, Intel Xeon)."]}